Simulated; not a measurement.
{"formula": "C20H10N4O4", "space_group": "Cmce", "property": "relaxed structure and formation energy", "method": {"name": "r²SCAN+rVV10", "program": "dft", "known_error": "On molecular and organic crystals with hydrogen in our tests, none with a Hubbard U, it put 14 formation energies 0.1 eV per atom below their measured enthalpies, and made volumes 5% too small, on average. Its competing phases and elements may have used any of our builds. Put on one zero, their energies agreed within 0.13 meV per atom in nine of ten, but about one magnetic run in fifty ended in another state."}, "notes": ["The hull is built from a list of measured and predicted phases of these elements, in the same method. Most of those were relaxed by a learned potential and then loosely by DFT, which in a few left the potential's cell as it was.", "The formation energy leaves out zero-point energy, which matters with so much hydrogen.", "The cohesive energy is relative to free atoms, and not to free molecules.", "An organic compound can lie far above the hull and still keep, since its bonds change only over high barriers.", "The groups are judged by their atoms' distances, and leave out bonds to metals.", "A label such as C1 counts that element's sites, in the structure's order.", "The formation energy is relative to graphite, H₂ molecules, O₂ molecules and N₂ molecules.", "Our list of phases has no other structure of this formula, so none was compared."], "caution": "Some of these results are doubtful; see the notes after them.", "structure": {"cell": {"a": 34.457, "b": 5.598, "c": 7.746}, "sites": [["C", "8d", 0.1388, 0, 0], ["C", "8f", 0, 0.2244, 0.0912], ["C", "16g", 0.034, 0.1084, 0.044], ["C", "16g", 0.0749, 0.1792, 0.0746], ["C", "16g", 0.1588, 0.1943, 0.9335], ["C", "16g", 0.1991, 0.1849, 0.9369], ["H", "8f", 0, 0.1072, 0.66], ["H", "16g", 0.1436, 0.1536, 0.38], ["H", "16g", 0.2163, 0.1673, 0.3877], ["O", "16g", 0.0867, 0.1467, 0.6503], ["N", "8d", 0.0976, 0, 0], ["N", "8d", 0.2192, 0, 0]], "relaxed_in": "r²SCAN+rVV10", "before_relaxation": {"source": "a measured one from the Crystallography Open Database", "space_group": "Cmce", "cell": {"a": 34.586, "b": 5.713, "c": 8.015}, "sites": [["C", "8d", 0.1388, 0, 0], ["C", "8f", 0, 0.2162, 0.0909], ["C", "16g", 0.0335, 0.1029, 0.0455], ["C", "16g", 0.0742, 0.1724, 0.077], ["C", "16g", 0.1583, 0.187, 0.9389], ["C", "16g", 0.1996, 0.1821, 0.9336], ["H", "8f", 0, 0.1478, 0.6542], ["H", "16g", 0.1463, 0.182, 0.3921], ["H", "16g", 0.2116, 0.1855, 0.3869], ["O", "16g", 0.0859, 0.1585, 0.6481], ["N", "8d", 0.0969, 0, 0], ["N", "8d", 0.2185, 0, 0]]}}, "values": {"formation_energy_eV_per_atom": -0.142, "energy_above_hull_meV_per_atom": 251, "cohesive_energy_eV_per_atom": 5.62, "band_gap_eV": 1.39, "gap_is_direct": true, "least_direct_gap_eV": 1.39, "density_g_per_cm3": 1.65, "volume_Å3_per_atom": 9.83, "magnetic_order": "none", "covalent_groups_of_non_metals_per_formula_unit": {"C20H10N4O4": 1}, "dimensions_of_bonding": 0, "is_polar": false, "nearest_neighbours_Å": {"C–H": 1.08, "C–O": 1.21, "C–N": 1.34, "C–C": 1.39}, "neighbours": {"C1": "2 C at 1.39 Å and 1 N at 1.42 Å", "C2 and C5": "1 H at 1.08 Å and 2 C at 1.39 Å (C–C–C 115 to 117°)", "C3": "3 C (2 at 1.39 and 1 at 1.49 Å)", "C4": "1 O at 1.21 Å, 1 N at 1.40 Å and 1 C at 1.49 Å", "C6": "1 H at 1.09 Å, 1 N at 1.34 Å and 1 C at 1.39 Å (N–C–C 123°)", "H1, H2 and H3": "1 C at 1.08 to 1.09 Å", "O": "1 C at 1.21 Å", "N1": "3 C (2 at 1.40 and 1 at 1.42 Å)", "N2": "2 C at 1.34 Å (118° apart)"}, "lowest_mixture_of_other_formulas": [{"formula": "C", "share_of_atoms": 0.48}, {"formula": "NH4CH2O2N", "space_group": "Ibam", "share_of_atoms": 0.362, "formation_energy_eV_per_atom": -0.731, "structure_is_from": "the Materials Project"}, {"formula": "NH4HCO3", "space_group": "Pccn", "share_of_atoms": 0.132, "formation_energy_eV_per_atom": -0.965, "structure_is_from": "the Materials Project"}, {"formula": "N2", "space_group": "P4_2/mnm", "share_of_atoms": 0.026, "formation_energy_eV_per_atom": -0.047, "structure_is_from": "the Materials Project"}], "energy_above_that_mixture_meV_per_atom": 251}, "measured": ["Measured at 293 K: a = 34.586 Å, b = 5.713 Å and c = 8.015 Å (Neels et al., Crystal Growth & Design, 2008; COD 4503051). The relaxed volume is 5.7% smaller. In the measured cell, the relaxed fractional coordinates put every atom but H within 0.08 Å of its measured place, and every H within 0.24 Å. A measured place of H is often rough, above all where it was found with X-rays, which hardly see H and put it too near the atom that it is bonded to. One C atom's 2 nearest C in the measured crystal lie at a mean of 1.35 Å, and in the relaxed one the same atoms lie at a mean of 1.39 Å. Either the calculation or the measurement may be at fault, since published coordinates are often much less sure than the cell."], "notes_on_the_results": {"notes": ["DFT reaches this structure both by itself and after a learned potential has taken the relaxation's first steps. No distortion of lower symmetry was looked for, except any that an order of spins or orbitals brings, so the crystal may be unstable against one.", "Its volume ends 6% smaller than in the measured structure from which it began. The calculation leaves out thermal and zero-point expansion.", "The strongest bonds, judged by their lengths, form separate C₂₀H₁₀O₄N₄ groups, and the shortest contact between those is H–H at 2.53 Å. Between atoms other than H it is C–O at 2.83 Å.", "No moments survive from a start with parallel spins.", "The band gap is direct, at the zone-boundary point k = (1, 0, 0). Here k is in the reciprocal axes of the conventional cell.", "In our tests on crystals of molecules, so narrow a gap in r²SCAN+rVV10 was typically 25 to 40% narrower than HSE06's, which may itself be too narrow."]}, "run_times": {"relaxation_and_ground_state": ["The learned potential PET-MAD, first guess at the structure, which DFT may not use (76 atoms): 24 s on 4 vCPUs (AMD EPYC).", "r²SCAN+rVV10 single point, 2 runs (76 atoms, 15 k-points, spin-polarised): 8 to 24 s each on 16 vCPUs.", "r²SCAN+rVV10 relaxation, 5 runs (76 atoms): from 9 s (60 k-points, 2 steps) to 28 s (15 k-points, 11 steps) on 16 vCPUs, summing to 99 s.", "r²SCAN+rVV10 single point with band energies, 2 runs (76 atoms, 15 k-points): 12 s (bands at 4 k-points) and 30 s (bands at 33 k-points) on 16 vCPUs (Intel Xeon).", "Together these used 48 vCPU-minutes."]}}